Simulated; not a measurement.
{"formula": "BiInSe3", "space_group": "Cmc2_1", "property": "point defect", "of": {"defect": "Se vacancy", "site": ["Se", "4a", 0, 0.0824, 0.3436]}, "method": {"name": "HSE06 supercell at one k-point, with the atoms held where r²SCAN+rVV10 left them after a search in PBEsol, and corrected for its size", "program": "VASP 6.6.1, with our DFT code for the band gap and the permittivities, and pydefect 0.10.1 for the correction", "known_error": "Seven anion vacancies' levels were 0.5 eV from measured ones on average."}, "notes": ["The remaining notes are on the crystal's structure and ground state.", "Without spin–orbit coupling, the gap in r²SCAN+rVV10 of a compound of Pb, Bi or Po can be far wider than the real one, as it is in PbTe and Bi₂Te₃.", "With spin–orbit coupling a gap in r²SCAN+rVV10 is usually too narrow, so it needn't be nearer the real one than the gap without."], "caution": "Some of these results are doubtful; see the notes after them.", "values": {"host_band_gap_eV": 1.49, "stable_charges": [2, 0], "further_charges_may_be_stable": true, "transition_levels": [{"charges": "+2/0", "above_valence_band_eV": 1.16, "below_conduction_band_eV": 0.33}]}, "structure": {"cell": {"a": 3.973, "b": 20.005, "c": 7.055}, "sites": [["Bi", "4a", 0, 0.1527, 0], ["In", "4a", 0, 0.3497, 0.0138], ["Se", "4a", 0, 0.0824, 0.3436], ["Se", "4a", 0, 0.2397, 0.6437], ["Se", "4a", 0, 0.4256, 0.3335]], "relaxed_in": "r²SCAN+rVV10", "starting_structure": "a calculated one from the Alexandria database"}, "ground_state": {"method": "r²SCAN+rVV10", "program": "our DFT code", "energy_above_hull_meV_per_atom": 24, "magnetic_order": "none"}, "notes_on_the_results": {"notes": ["Charges from +2 to 0 were calculated, in a supercell of 50 atoms whose images lie 10.6 Å apart. There, at one mean-value k-point, away from Γ, VASP relaxed nine defect structures with PBEsol, and then, with r²SCAN+rVV10, the best at each charge that the defect held. A relaxation stops, often at its first step in the second functional, once it is predicted to gain under 4 meV more in the first or 8 meV in the second, and that gain is counted. One that runs out of steps may have up to 50 meV left. The size correction (after Kumagai and Oba) uses a static permittivity taken as 11 to 32 by axis. In our DFT code's perturbation theory with r²SCAN a polar vibration is too near zero in frequency to fix the permittivity, and that vibration is taken as real and very soft. Of three sites it is on the one that is lowest at a charge of +2, by 0.07 and 0.31 eV in PBEsol. Its other charges were started only there, and on another site its levels may differ.", "VASP then ran HSE06 on four of the defect's structures and on the perfect cell, with the atoms held. Those are the states that were stable in r²SCAN or might become so, and the hybrid hasn't tested any other charge. The valence-band top is the perfect cell's highest level, moved by r²SCAN's step from its k-point to the true top, and the gap of 1.5 eV is HSE06's by our DFT code. These values leave out spin–orbit coupling, which narrows the ground state's gap by 0.30 eV.", "As the Fermi level rises through the gap, the defect's charge goes from +2 to 0. (+2/0) lies 1.16 eV above the valence-band top and 0.33 eV below the conduction-band bottom. It takes more than one electron at once (negative U), and there the charge +1 lies 0.27 eV higher. No negative state was found to be stable in the gap.", "Counting from the valence-band top, the study from r²SCAN+rVV10's energies, in the same gap, has (+2/0) at 0.96 eV.", "At a charge of +2, its 2 nearest In (at first 2.69 Å away) move about 0.25 Å outwards, and its nearest Bi (at first 2.80 Å away) moves about 0.25 Å outwards. At a charge of 0, its 2 nearest In (at first 2.69 Å away) move by up to 0.3 Å outwards and 0.9 Å inwards, and its nearest Bi (at first 2.80 Å away) moves by under 0.05 Å on average.", "No run was made at a negative charge, since the search stops where PBEsol shows no level of the defect's own for more electrons, so such a state isn't ruled out.", "The remaining notes are on the crystal's structure and ground state.", "Another structure of this formula, one built by analogy in space group P2_1/m, lies 22 meV per atom below the crystal."]}, "run_times": {"this_property": ["Our DFT code, r²SCAN single point, 2 runs (10 atoms): 12 s (36 k-points) and 31 s (144 k-points) on 4 vCPUs (AMD EPYC).", "Our DFT code, r²SCAN single point with band energies, 2 runs (10 atoms, 36 k-points): 19 s (bands at 15 k-points) and 38 s (bands at 66 k-points) on 4 vCPUs (AMD EPYC).", "Our DFT code, HSE06 single point with band energies (10 atoms, 80 k-points, bands at 5 k-points): 4.4 min on 16 vCPUs (AMD EPYC).", "Our DFT code, r²SCAN single point with band energies (10 atoms, 80 k-points, bands at 4 k-points): 18 s on 4 vCPUs (Intel Xeon).", "Our DFT code, r²SCAN DFPT Γ-point phonons, permittivity and Born charges with their ground state (10 atoms, 60 k-points, 270-point k-mesh for the density and further k-points of its own for the field's response): 83 s on 16 vCPUs (AMD EPYC).", "pydefect, finite-size charge corrections, 14 runs: 2 to 4 s each on 4 vCPUs, summing to 33 s.", "Its runs, timed or not, include those on the perfect crystal, and the semilocal search for the defect's structures."]}}